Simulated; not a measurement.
{"material": "amorphous SiO₂/largely crystalline HfO₂ with an oxide layer of 75% Y and 25% Ta", "family": "dipole layers between amorphous silica and largely crystalline hafnia", "design": {"dopant": "Y", "codopant": "Ta", "share": 25}, "added_cations_1e14_per_cm2": {"Ta": 1.81, "Y": 5.44}, "method": "Learned potentials made this structure. NEP89 quenched the two films, and PET-MAD relaxed them, and then, with every mass set to 25 u, melted the middle of the stack at 5000 K, held it at 3200 K for 4.5 ps, cooled it to 1400 K in 9 ps and then to 100 K, and relaxed it. r²SCAN at 500 eV (PAW, Γ point, dipole correction) then relaxed it for up to 12 steps, towards 0.12 eV/Å. Atoms tagged 0 stayed where the potentials put them, and those tagged 2 moved as one body. The undoped stacks' and crystalline oxides' values were calculated beforehand in the DFT code, with the same PAW files. A threshold shift is the vacuum step of a blank, which is the same stack with a layer of HfO₂, less this stack's.", "check_against_measurements": "This method missed its check: for six elements, differences between mean shifts were 0.32 V off, where 0.25 was allowed and predicting no change gives 0.44. That supports a large change's direction, and not its size. The other quantities are unchecked. Measured with Y alone, in other stacks: −0.14 V for 0.1 nm of its oxide, and −0.22 V for 0.7 nm (Zheng et al., IEEE Transactions on Electron Devices, 2022).", "limits": "There is no silicon channel, gate metal or fixed charge, and the layer was put at the interface by hand. The potentials have no explicit long-range electrostatics. PET-MAD's energies favour large dipoles more than r²SCAN's do, so it probably exaggerates differences between layers. The slab's free faces can set its gap. The melt's height is fixed by an assumed volume for each oxide, which the added thickness mostly repeats.", "note": "This is one small glass. Its step scatters from glass to glass by 0.6 to 1.2 V, depending on the layer, so only the mean of many is a prediction. A state's shares are as the DFT code divides it among the atoms, and another division would give other shares.", "zero_of_the_shifts": "The blank only adds HfO₂ to HfO₂, which should shift nothing, yet its vacuum step lies 0.26 ± 0.05 V from that of the stack with no layer, for an unknown cause. So the zero of these shifts is unsure by about that much, and those from the blank were mostly more negative than the measured ones. This layer's mean shift is negative from the blank and positive from the stack with no layer, so the calculation doesn't show which way it moves a threshold.", "threshold_shift_of_all_cells_V": {"mean": -0.205, "standard_error": 0.072, "cells": 128, "mean_from_the_stack_with_no_layer": 0.06}, "r2SCAN": {"vacuum_step_hafnia_less_silica_eV": -1.643, "slab_gap_eV": 4.008, "highest_filled_state_shares": {"O": 0.95, "Si": 0.03, "Hf": 0.0, "Y": 0.02, "Ta": 0.0}, "lowest_empty_state_shares": {"O": 0.36, "Si": 0.0, "Hf": 0.13, "Y": 0.01, "Ta": 0.51}, "threshold_shift_V": 1.096, "largest_force_left_eV_per_angstrom": 0.119, "dopants": {"Ta": {"effective_coordination_number": 4.59, "oxygen_bond_angstrom": 1.917, "share_of_its_oxygens_on_Si": 0.1, "share_of_its_oxygens_on_Hf": 0.7}, "Y": {"effective_coordination_number": 4.48, "oxygen_bond_angstrom": 2.237, "share_of_its_oxygens_on_Si": 0.52, "share_of_its_oxygens_on_Hf": 0.48}}, "Si_O_Si_bridges": 41, "oxygens_on_one_Si": 14, "O_O_bonds": 0}, "structure_from_the_learned_potentials": {"cell_angstrom": [10.5, 10.5, 29.0], "elements": "O O Si Si O O O O O Si O O O Si Si Si O O Si O Si O O Si O Si O Si O O O O O O O Si Si O Si O Si Si Si O O O Si Si O Si O O O O Si O O Si O O O O O O Si O O O O O Si O Hf O O O O Hf Hf Hf O O O O O Hf O Hf O Hf O O O O Hf Hf O O Hf O O O Hf Hf Hf O O O O Hf O O Hf O O Hf Hf O O O O O O O O Hf O Hf O O O O Hf O O O Hf Hf O Hf O O Hf O O Y Ta O O O O O O Y Ta O Y O O Y O Y O O Y O", "tags": "0101110001010011111010110011101101100000001000010100000110111011010100112212122211112121211122221212111212221122211211221221111211121221222112121111111111111111111111", "positions_angstrom": [[4.548, 9.423, 6.2], [9.816, 3.51, 9.351], [1.286, 8.733, 8.81], [9.801, 4.762, 10.46], [3.508, 9.553, 12.247], [3.379, 0.688, 10.246], [8.358, 1.677, 8.371], [8.595, 7.397, 7.664], [8.01, 4.345, 7.476], [4.534, 7.102, 10.048], [7.079, 8.586, 5.711], [6.54, 2.401, 14.149], [4.397, 6.359, 8.587], [4.321, 5.8, 7.091], [8.892, 9.301, 11.494], [3.334, 9.625, 10.69], [8.998, 8.479, 10.084], [5.807, 6.702, 13.196], [6.891, 7.089, 11.985], [0.946, 1.65, 8.353], [9.367, 7.275, 9.084], [2.76, 8.645, 8.122], [5.919, 1.376, 9.607], [6.715, 3.843, 14.905], [8.089, 6.135, 5.485], [7.242, 4.876, 6.131], [6.058, 6.755, 10.635], [4.356, 1.839, 9.684], [0.757, 1.783, 18.134], [6.336, 0.711, 5.229], [4.478, 8.75, 9.934], [1.681, 2.93, 11.841], [6.229, 2.314, 7.268], [5.374, 4.728, 14.811], [3.667, 4.72, 12.717], [0.662, 1.818, 6.742], [0.393, 9.435, 6.135], [3.767, 2.085, 8.202], [6.037, 2.273, 5.67], [2.039, 2.406, 6.166], [8.977, 3.139, 7.94], [6.831, 1.205, 8.269], [3.278, 3.172, 12.151], [0.237, 0.528, 5.836], [6.647, 10.227, 7.648], [4.456, 2.57, 5.53], [3.451, 2.866, 6.785], [0.462, 9.489, 13.788], [1.895, 8.942, 5.693], [4.604, 5.669, 13.741], [9.952, 2.892, 6.657], [6.951, 3.549, 5.159], [3.434, 4.455, 7.067], [9.718, 8.455, 5.542], [8.378, 7.651, 6.077], [4.187, 3.017, 10.795], [3.498, 2.228, 13.439], [3.227, 8.516, 6.548], [9.274, 0.321, 11.131], [0.64, 5.433, 10.975], [7.168, 3.291, 16.356], [3.613, 6.975, 6.22], [7.952, 4.598, 14.21], [3.324, 6.769, 11.04], [6.135, 9.835, 6.15], [8.89, 5.867, 9.699], [0.512, 7.299, 8.986], [8.181, 7.28, 16.299], [0.296, 9.447, 7.748], [5.799, 5.492, 6.525], [9.008, 5.014, 13.069], [1.678, 9.415, 10.243], [1.186, 10.486, 22.311], [5.021, 8.74, 21.832], [5.99, 1.613, 18.281], [10.317, 10.489, 23.784], [6.181, 6.985, 20.143], [9.023, 1.735, 23.412], [1.185, 6.986, 22.31], [9.023, 8.734, 23.414], [1.871, 3.277, 16.069], [3.262, 5.039, 18.477], [5.839, 3.45, 20.072], [6.276, 8.677, 18.166], [5.066, 6.989, 23.79], [4.836, 5.372, 19.709], [7.878, 10.485, 23.84], [2.102, 6.816, 18.524], [2.298, 1.736, 22.028], [9.94, 5.174, 19.736], [8.896, 7.035, 19.781], [0.856, 3.5, 20.134], [10.318, 6.988, 23.785], [7.877, 3.486, 23.839], [3.77, 8.734, 23.415], [6.434, 6.986, 22.316], [6.114, 5.344, 18.182], [10.27, 5.241, 21.827], [7.482, 10.499, 18.475], [7.546, 1.736, 22.028], [0.726, 5.248, 18.185], [0.837, 8.694, 18.214], [1.854, 3.53, 17.984], [1.185, 3.486, 22.311], [10.058, 8.835, 19.792], [7.877, 6.985, 23.841], [5.066, 10.488, 23.789], [7.546, 5.237, 22.027], [8.584, 5.131, 18.145], [10.002, 1.779, 19.719], [7.548, 8.735, 22.028], [5.066, 3.488, 23.79], [3.77, 5.235, 23.416], [1.697, 8.42, 13.962], [8.875, 8.926, 18.049], [3.771, 1.734, 23.417], [3.049, 8.152, 15.718], [4.769, 9.034, 14.988], [10.271, 8.74, 21.828], [5.02, 5.24, 21.833], [0.91, 6.978, 20.186], [10.317, 3.487, 23.783], [2.625, 3.486, 23.839], [6.171, 10.461, 20.178], [3.629, 7.042, 19.99], [7.38, 3.503, 18.396], [8.753, 3.48, 20.014], [6.435, 10.485, 22.317], [3.537, 8.17, 17.753], [3.372, 2.314, 18.849], [7.317, 0.051, 16.382], [2.626, 10.485, 23.839], [7.498, 6.919, 18.303], [10.27, 1.74, 21.826], [2.299, 8.736, 22.024], [0.903, 10.496, 20.17], [9.022, 5.236, 23.413], [6.434, 3.486, 22.316], [5.019, 1.741, 21.832], [10.079, 8.056, 16.578], [2.476, 10.077, 16.02], [2.625, 6.985, 23.838], [4.837, 8.63, 19.594], [2.298, 5.236, 22.026], [7.411, 8.654, 12.059], [0.92, 2.836, 14.215], [7.856, 1.299, 15.019], [1.386, 7.096, 16.451], [0.014, 5.071, 13.679], [7.708, 10.423, 13.858], [9.061, 4.021, 11.745], [8.528, 1.766, 18.21], [8.86, 0.001, 20.007], [1.79, 6.442, 12.491], [4.838, 1.573, 19.728], [9.524, 2.028, 14.857], [0.475, 1.499, 10.388], [1.075, 0.479, 13.562], [10.05, 8.824, 12.585], [3.352, 0.169, 13.998], [10.042, 9.356, 15.161], [2.11, 0.073, 18.147], [3.788, 10.396, 19.569], [8.285, 6.344, 12.409], [6.874, 8.77, 15.032], [3.439, 6.538, 14.405]]}, "structure_after_r2SCAN": {"cell_angstrom": [10.5, 10.5, 29.0], "elements": "O O Si Si O O O O O Si O O O Si Si Si O O Si O Si O O Si O Si O Si O O O O O O O Si Si O Si O Si Si Si O O O Si Si O Si O O O O Si O O Si O O O O O O Si O O O O O Si O Hf O O O O Hf Hf Hf O O O O O Hf O Hf O Hf O O O O Hf Hf O O Hf O O O Hf Hf Hf O O O O Hf O O Hf O O Hf Hf O O O O O O O O Hf O Hf O O O O Hf O O O Hf Hf O Hf O O Hf O O Y Ta O O O O O O Y Ta O Y O O Y O Y O O Y O", "tags": "0101110001010011111010110011101101100000001000010100000110111011010100112212122211112121211122221212111212221122211211221221111211121221222112121111111111111111111111", "positions_angstrom": [[4.548, 9.423, 6.2], [9.815, 3.486, 9.326], [1.286, 8.733, 8.81], [9.753, 4.709, 10.435], [3.436, 9.533, 12.262], [3.425, 0.612, 10.2], [8.358, 1.677, 8.371], [8.595, 7.397, 7.664], [8.01, 4.345, 7.476], [4.477, 7.058, 10.045], [7.079, 8.586, 5.711], [6.376, 2.19, 13.858], [4.397, 6.359, 8.587], [4.321, 5.8, 7.091], [8.718, 9.246, 11.451], [3.314, 9.586, 10.7], [8.894, 8.435, 10.05], [5.661, 6.597, 13.131], [6.784, 6.944, 11.926], [0.946, 1.65, 8.353], [9.36, 7.253, 9.075], [2.76, 8.645, 8.122], [5.93, 1.387, 9.608], [6.494, 3.603, 14.669], [8.089, 6.135, 5.485], [7.242, 4.876, 6.131], [5.974, 6.584, 10.591], [4.354, 1.8, 9.67], [0.266, 1.51, 17.89], [6.336, 0.711, 5.229], [4.478, 8.7, 9.982], [1.535, 2.797, 11.706], [6.229, 2.314, 7.268], [5.177, 4.518, 14.617], [3.469, 4.649, 12.589], [0.662, 1.818, 6.742], [0.393, 9.435, 6.135], [3.767, 2.085, 8.202], [6.037, 2.273, 5.67], [2.039, 2.406, 6.166], [8.977, 3.139, 7.94], [6.831, 1.205, 8.269], [3.115, 3.08, 12.067], [0.237, 0.528, 5.836], [6.647, 10.227, 7.648], [4.456, 2.57, 5.53], [3.451, 2.866, 6.785], [0.288, 9.361, 13.698], [1.895, 8.942, 5.693], [4.438, 5.54, 13.616], [9.952, 2.892, 6.657], [6.951, 3.549, 5.159], [3.434, 4.455, 7.067], [9.718, 8.455, 5.542], [8.378, 7.651, 6.077], [4.114, 2.961, 10.781], [3.294, 2.181, 13.387], [3.227, 8.516, 6.548], [9.083, 0.265, 11.091], [0.591, 5.35, 10.958], [6.841, 2.982, 16.121], [3.613, 6.975, 6.22], [7.76, 4.397, 14.088], [3.244, 6.758, 11.013], [6.135, 9.835, 6.15], [8.88, 5.841, 9.682], [0.512, 7.299, 8.986], [7.809, 7.047, 16.013], [0.296, 9.447, 7.748], [5.799, 5.492, 6.525], [8.858, 4.879, 13.02], [1.652, 9.408, 10.246], [0.66, 10.171, 22.059], [4.494, 8.425, 21.58], [5.508, 1.302, 18.006], [9.791, 10.175, 23.532], [5.712, 6.671, 19.884], [8.497, 1.42, 23.159], [0.659, 6.671, 22.058], [8.497, 8.419, 23.162], [1.602, 2.994, 15.896], [2.807, 4.729, 18.271], [5.357, 3.135, 19.823], [5.859, 8.383, 17.935], [4.54, 6.674, 23.538], [4.386, 5.071, 19.46], [7.351, 10.17, 23.587], [1.668, 6.517, 18.3], [1.772, 1.421, 21.775], [9.474, 4.89, 19.466], [8.419, 6.752, 19.479], [0.364, 3.212, 19.887], [9.792, 6.674, 23.532], [7.351, 3.171, 23.586], [3.244, 8.419, 23.163], [5.908, 6.671, 22.064], [5.657, 5.045, 17.917], [9.744, 4.927, 21.574], [7.018, 10.188, 18.2], [7.02, 1.421, 21.775], [0.272, 4.975, 17.911], [0.428, 8.379, 18.007], [1.407, 3.239, 17.784], [0.659, 3.171, 22.058], [9.582, 8.548, 19.532], [7.351, 6.67, 23.588], [4.54, 10.173, 23.536], [7.02, 4.922, 21.774], [8.13, 4.826, 17.876], [9.505, 1.478, 19.466], [7.022, 8.42, 21.776], [4.54, 3.173, 23.538], [3.244, 4.92, 23.164], [1.514, 8.279, 13.829], [8.477, 8.672, 17.769], [3.244, 1.42, 23.164], [2.79, 7.994, 15.576], [4.511, 8.895, 14.896], [9.745, 8.425, 21.575], [4.494, 4.926, 21.58], [0.42, 6.649, 19.936], [9.791, 3.172, 23.53], [2.099, 3.172, 23.586], [5.695, 10.166, 19.923], [3.164, 6.727, 19.776], [6.918, 3.205, 18.166], [8.264, 3.195, 19.764], [5.909, 10.17, 22.064], [3.159, 7.891, 17.597], [2.879, 1.977, 18.634], [6.958, -0.194, 16.125], [2.099, 10.17, 23.586], [7.054, 6.618, 17.996], [9.744, 1.426, 21.573], [1.773, 8.421, 21.772], [0.4, 10.208, 19.926], [8.496, 4.921, 23.16], [5.908, 3.171, 22.064], [4.493, 1.426, 21.58], [9.737, 7.759, 16.352], [2.213, 9.902, 15.903], [2.098, 6.671, 23.585], [4.38, 8.319, 19.346], [1.772, 4.921, 21.773], [7.25, 8.515, 11.993], [0.67, 2.675, 14.044], [7.641, 1.108, 14.857], [1.08, 6.866, 16.215], [-0.161, 4.934, 13.655], [7.599, 10.26, 13.662], [8.96, 3.942, 11.666], [8.059, 1.473, 17.967], [8.362, -0.305, 19.758], [1.692, 6.389, 12.425], [4.38, 1.25, 19.476], [9.305, 1.852, 14.767], [0.304, 1.427, 10.327], [0.904, 0.346, 13.486], [9.884, 8.725, 12.494], [3.193, 0.132, 14.01], [9.851, 9.165, 15.054], [1.65, -0.168, 17.964], [3.317, 10.082, 19.368], [8.163, 6.235, 12.402], [6.593, 8.576, 14.706], [3.296, 6.403, 14.315]]}, "run_times": ["melt and quench of 2 cells with the learned potential PET-MAD, 64 runs (166 atoms): 3,038 to 5,411 s each on 4 vCPUs (AMD EPYC).", "r²SCAN relaxation, 128 runs (166 atoms): 117 to 782 s each on 16 vCPUs (AMD EPYC, Intel Xeon).", "HSE06 single point, 4 runs (166 atoms): 373 to 841 s each on 16 vCPUs (AMD EPYC, Intel Xeon)."]}